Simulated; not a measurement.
{"formula": "Ge2SeS", "space_group": "P2_1/m", "property": "relaxed structure and formation energy", "method": {"name": "r²SCAN+rVV10", "program": "dft", "known_error": "On layered crystals in our tests, it missed measured formation enthalpies by 0.08 eV per atom and volumes by 1.9% on average. Its competing phases and elements may have used one too. Put on one zero, their energies agreed within 0.13 meV per atom in nine of ten, but about one magnetic run in fifty ended in another state."}, "notes": ["A learned potential took the relaxation's first steps, and DFT finished it. No distortion of lower symmetry was looked for, except any that an order of spins or orbitals brings, so the crystal may be unstable against one.", "The hull is built from a list of measured and predicted phases of these elements, in the same method. Most of those were relaxed by a learned potential and then loosely by DFT, which in a few left the potential's cell as it was.", "A label such as Ge1 counts that element's sites, in the structure's order.", "The formation energy is relative to diamond Ge, trigonal Se and orthorhombic S₈.", "The gap in r²SCAN+rVV10 is typically 20 to 30% too narrow, by our tests."], "values": {"formation_energy_eV_per_atom": -0.24, "energy_above_hull_meV_per_atom": 30, "cohesive_energy_eV_per_atom": 3.72, "band_gap_eV": 1.21, "gap_is_direct": true, "least_direct_gap_eV": 1.21, "density_g_per_cm3": 4.76, "volume_Å3_per_atom": 22.36, "magnetic_order": "none", "dimensions_of_bonding": 2, "is_polar": false, "nearest_neighbours_Å": {"Ge–S": 2.43, "Ge–Se": 2.54}, "neighbours": {"Ge1": "1 S at 2.43 Å and 2 Se at 2.54 Å [GeSSe₂ trigonal pyramid]", "Ge2": "2 S at 2.45 Å and 1 Se at 2.57 Å [GeS₂Se trigonal pyramid]", "Se": "3 Ge (2 at 2.54 and 1 at 2.57 Å)", "S": "3 Ge (1 at 2.43 and 2 at 2.45 Å)"}, "shortest_distances_of_other_pairs_Å": {"Ge–Ge": 3.32}, "lowest_mixture_of_other_formulas": [{"formula": "GeSe", "space_group": "R-3m", "share_of_atoms": 0.5, "formation_energy_eV_per_atom": -0.242, "structure_is_from": "Alexandria"}, {"formula": "GeS2", "space_group": "I-42d", "share_of_atoms": 0.375, "formation_energy_eV_per_atom": -0.399, "structure_is_from": "the Materials Project"}, {"formula": "Ge", "share_of_atoms": 0.125}], "energy_above_that_mixture_meV_per_atom": 30}, "measured": ["Measured on Ge2SeS (alloy, Pnma): band gap 1.38 eV (polarised absorption and photoreflectance).", "Measured on Ge2SeS (alloy, Pnma): band gap 1.28 eV (optical absorption).", "Measured on Ge2SeS (alloy, Pnma): smallest direct gap 1.38 eV (polarised absorption and photoreflectance)."], "structure": {"cell": {"a": 4.499, "b": 3.708, "c": 10.725, "beta": 90.54}, "sites": [["Ge", "2e", 0.1103, 0.25, 0.3669], ["Ge", "2e", 0.3631, 0.25, 0.8847], ["Se", "2e", 0.5082, 0.25, 0.6536], ["S", "2e", 0.9856, 0.25, 0.1462]], "relaxed_in": "r²SCAN+rVV10", "before_relaxation": {"source": "an ordered model of a disordered alloy, made by putting other elements into a structure from the Materials Project or the Crystallography Open Database and relaxing it with the learned potential PET-OMat", "space_group": "P2_1/m", "cell": {"a": 4.586, "b": 3.733, "c": 11.059, "beta": 90.88}, "sites": [["Ge", "2e", 0.1084, 0.25, 0.3641], ["Ge", "2e", 0.3649, 0.25, 0.8797], ["Se", "2e", 0.5059, 0.25, 0.653], ["S", "2e", 0.9856, 0.25, 0.1477]]}}, "notes_on_the_results": {"notes": ["Through its 2 Se and 1 S, Ge1 shares corners with 6 Ge (Ge–Se/S–Ge 94 to 106°). Through its 1 Se and 2 S, Ge2 shares corners with 6 Ge (Ge–S/Se–Ge 98 to 106°).", "The strongest bonds, judged by their lengths, form layers, and the shortest contact between those is Ge–S at 3.29 Å.", "The GeSe in the mixture lies 29 meV per atom below a measured form, which is in space group Pnma (COD 1528768).", "Another structure of this formula, one from the Materials Project in space group Pmc2_1, is level with the crystal, and has nearly the same volume.", "No moments survive from a start with parallel spins.", "The band gap is direct, at Γ."]}, "run_times": {"relaxation_and_ground_state": ["The learned potential PET-MAD, first guess at the structure, which DFT may not use (8 atoms): 14 s on 4 vCPUs (AMD EPYC).", "r²SCAN+rVV10 single point (8 atoms, 50 k-points, spin-polarised): 9 s on 4 vCPUs (AMD EPYC).", "r²SCAN+rVV10 relaxation (8 atoms, 50 k-points, 12 steps): 19 s on 4 vCPUs (AMD EPYC).", "r²SCAN+rVV10 relaxation (8 atoms, 216 k-points, 6 steps): 15 s on 16 vCPUs (AMD EPYC).", "r²SCAN+rVV10 single point with band energies (8 atoms, 60 k-points, bands at 110 k-points): 7 s on 16 vCPUs (AMD EPYC).", "r²SCAN+rVV10 single point with band energies (8 atoms, 60 k-points, bands at 24 k-points): 8 s on 4 vCPUs (AMD EPYC).", "Together these used 9.2 vCPU-minutes."]}}